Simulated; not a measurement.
{"material": "amorphous Al₆₉Si₃₁ oxide", "family": "optical oxide films and glasses", "design": {"base": "Al", "second": "Si", "second_percent": 31, "third": null, "third_percent": 0, "fourth": null, "fourth_percent": 0}, "nominal_atomic_percent": {"Al": 25.99, "O": 62.34, "Si": 11.68}, "method": "One cell of this glass, which learned potentials quenched from the melt and DFT then relaxed. One cell's values scatter about the glass's. Springs kept the hot anions from pairing. So fast a quench leaves more disorder than a real glass has, and the composition may really crystallise or unmix. VASP then calculated the cells in r²SCAN+rVV10 at one k-point, without spin. A cell counts as relaxed if no force is over 0.15 eV/Å. A learned potential proposes how the ions follow a strain or a field, and directions in which it slides are pinned. That can leave one cell's modulus a fifth too high. The moduli are Voigt's averages, an upper bound. Neighbours are counted within 1.32 times the cation's usual distance to its three nearest anions, and their means are over the cations. The mean bond length averages each kind of bond's median. The formation energy is from the elements' crystals and molecules, whose runs had their own cutoff and k-meshes, with no correction. The electrons' responses are plain r²SCAN's. The spectrum is of independent electrons on a finer mesh, with the empty bands raised by HSE06's shift. Tauc's line is fitted where α is 30,000 to 200,000 per cm, and no gap is given where it ends well below the cells' lowest transitions. The index is at 633 nm, from ε∞ in a finite field, with that spectrum's dispersion.", "check_against_measurements": {"summary": "Against measurements on dense films and bulk glasses of oxides and oxynitrides, this method's mean error, and its root-mean-square error in a change, were: density 1% low and 5% (45 cases); Young's modulus 18% low and 21% (29 cases); index 1% high and 3% (34 cases); dielectric constant κ 3% low and 37% (76 cases); Tauc gap 13% low and 23% (31 cases, and 1 with no value). Over amorphous materials of all sorts, they were 1% high and 2% for 50 bond lengths, and 1% high and 13% for 53 coordination numbers. No formation energy or thermal conductivity was compared.", "properties": {"density": {"bar": "met", "least_change_taken_as_resolved": "12%"}, "Young's modulus": {"bar": "missed, with an error in a change of 21% (23% among films), against a bar of 11% and 64% for predicting no change", "least_change_taken_as_resolved": "26%"}, "refractive index": {"bar": "missed, with an error in a change of 4.1% among films, against a bar of 3.5% and 19% for predicting no change", "least_change_taken_as_resolved": "7%"}, "dielectric constant κ": {"bar": "missed, with an error in a change of 37% (45% among films), against a bar of 15% and 90% for predicting no change", "least_change_taken_as_resolved": "57%"}, "Tauc gap": {"bar": "missed, with an error in a change of 23%, against a bar of 9% and 39% for predicting no change", "least_change_taken_as_resolved": "26%"}, "mean bond length": {"bar": "missed, with an error in a change of 2.7% among films, against a bar of 2% and 22% for predicting no change", "least_change_taken_as_resolved": "4%"}, "mean coordination number": {"bar": "missed, with an error in a change of 13% (15% among films), against a bar of 10% and 69% for predicting no change", "least_change_taken_as_resolved": "17%"}}}, "atoms_in_the_cell": {"Al": 26, "O": 63, "Si": 12}, "density_g_per_cm3": 2.836, "youngs_modulus_gpa": 120.74, "mean_coordination": 4.289, "mean_bond_length_angstrom": 1.748, "formation_energy_ev_per_atom": -3.098, "bulk_modulus_gpa": 81.664, "shear_modulus_gpa": 48.158, "failures": [], "structure_from_the_learned_potential": {"cubic_cell_side_angstrom": 10.634, "positions_angstrom": {"Al": [[4.573, 8.678, 5.128], [3.576, 2.027, 9.269], [7.615, 4.256, 4.612], [3.25, 9.437, 9.981], [3.388, 0.995, 1.605], [6.521, 6.798, 5.48], [9.553, 2.774, 2.571], [10.293, 8.596, 3.324], [6.834, 9.57, 6.883], [3.763, 10.614, 7.178], [9.434, 8.059, 6.367], [7.41, 1.802, 5.767], [3.5, 6.139, 1.548], [3.75, 5.962, 6.944], [2.401, 9.174, 2.58], [6.793, 1.144, 9.448], [0.923, 8.029, 0.587], [7.781, 0.196, 1.664], [4.275, 3.623, 1.305], [0.395, 9.33, 8.538], [0.815, 5.51, 5.636], [8.566, 7.622, 1.473], [2.801, 4.524, 4.22], [7.603, 9.544, 4.149], [6.312, 9.256, 9.962], [10.288, 5.3, 2.911]], "O": [[6.889, 2.587, 4.15], [5.86, 4.274, 1.732], [10.44, 0.026, 9.415], [5.004, 6.753, 2.112], [3.166, 0.212, 8.859], [3.662, 5.045, 0.101], [2.749, 6.138, 8.395], [5.284, 1.896, 9.338], [1.194, 8.703, 4.243], [0.187, 2.507, 10.1], [1.061, 5.192, 3.884], [0.612, 9.188, 1.893], [8.159, 6.277, 8.902], [7.538, 6.29, 1.519], [3.255, 2.3, 0.458], [4.815, 4.756, 7.553], [9.581, 8.3, 8.326], [6.7, 5.689, 3.92], [7.602, 7.957, 6.616], [6.885, 10.17, 8.517], [3.711, 9.032, 3.694], [9.92, 7.423, 0.13], [1.106, 5.062, 10.162], [0.021, 3.978, 1.681], [2.578, 5.655, 5.67], [0.583, 3.863, 6.12], [7.042, 5.052, 6.192], [3.53, 1.678, 6.803], [7.58, 0.07, 5.69], [2.436, 2.634, 4.49], [9.196, 8.893, 4.701], [2.855, 9.309, 6.333], [2.297, 7.401, 1.498], [8.436, 9.238, 2.327], [4.769, 1.216, 4.671], [2.708, 3.451, 8.794], [10.292, 1.809, 7.557], [4.749, 8.652, 9.726], [6.254, 2.546, 6.794], [10.615, 1.933, 3.61], [6.714, 0.233, 3.144], [0.348, 9.199, 6.75], [7.728, 8.31, 10.437], [8.383, 1.776, 9.327], [1.605, 8.667, 9.685], [4.356, 3.86, 5.024], [1.283, 0.481, 5.31], [10.169, 6.578, 5.95], [5.161, 9.79, 6.5], [6.975, 4.056, 8.754], [3.275, 4.613, 2.514], [4.843, 1.91, 2.223], [3.21, 9.991, 1.024], [9.852, 6.989, 2.657], [9.102, 4.473, 10.456], [6.691, 0.067, 0.316], [8.719, 2.967, 5.779], [6.328, 8.396, 4.501], [2.212, 0.632, 2.869], [8.96, 4.248, 3.454], [9.492, 4.263, 7.947], [4.822, 7.086, 6.021], [8.625, 1.656, 1.708]], "Si": [[6.207, 4.083, 7.321], [6.247, 5.744, 2.28], [2.614, 4.91, 9.428], [5.798, 1.555, 3.476], [3.877, 2.387, 5.41], [0.004, 3.996, 0.04], [1.446, 9.545, 5.597], [9.946, 1.514, 9.133], [8.398, 4.691, 9.03], [8.835, 7.552, 9.518], [9.977, 3.214, 6.82], [1.403, 1.438, 4.027]]}}, "structure_relaxed_by_dft": {"cubic_cell_side_angstrom": 10.621, "positions_angstrom": {"Al": [[4.573, 8.673, 5.123], [3.56, 2.02, 9.252], [7.608, 4.251, 4.615], [3.24, 9.418, 9.967], [3.378, 0.991, 1.6], [6.519, 6.795, 5.472], [9.537, 2.775, 2.571], [10.284, 8.588, 3.32], [6.832, 9.563, 6.876], [3.758, 10.595, 7.173], [9.426, 8.054, 6.357], [7.415, 1.802, 5.762], [3.481, 6.12, 1.546], [3.749, 5.962, 6.931], [2.402, 9.162, 2.578], [6.781, 1.144, 9.44], [0.916, 8.021, 0.592], [7.766, 0.198, 1.659], [4.272, 3.61, 1.293], [0.4, 9.311, 8.525], [0.826, 5.51, 5.625], [8.551, 7.621, 1.468], [2.8, 4.517, 4.211], [7.599, 9.535, 4.141], [6.299, 9.244, 9.951], [10.275, 5.301, 2.91]], "O": [[6.885, 2.588, 4.148], [5.855, 4.259, 1.735], [10.433, 0.015, 9.412], [4.978, 6.734, 2.126], [3.148, 0.208, 8.85], [3.659, 5.041, 0.09], [2.734, 6.136, 8.372], [5.269, 1.888, 9.316], [1.201, 8.672, 4.233], [0.188, 2.5, 10.094], [1.062, 5.178, 3.875], [0.611, 9.184, 1.894], [8.145, 6.274, 8.886], [7.516, 6.295, 1.519], [3.249, 2.297, 0.45], [4.803, 4.756, 7.555], [9.563, 8.3, 8.31], [6.694, 5.683, 3.922], [7.598, 7.952, 6.608], [6.883, 10.16, 8.512], [3.71, 9.044, 3.696], [9.906, 7.416, 0.13], [1.104, 5.057, 10.149], [0.019, 3.975, 1.685], [2.587, 5.66, 5.651], [0.605, 3.865, 6.127], [7.034, 5.053, 6.192], [3.528, 1.672, 6.8], [7.576, 0.071, 5.681], [2.435, 2.633, 4.489], [9.193, 8.891, 4.696], [2.862, 9.282, 6.327], [2.286, 7.388, 1.503], [8.427, 9.234, 2.323], [4.764, 1.217, 4.665], [2.695, 3.443, 8.772], [10.287, 1.799, 7.547], [4.738, 8.637, 9.699], [6.253, 2.548, 6.78], [10.596, 1.939, 3.617], [6.712, 0.234, 3.141], [0.353, 9.177, 6.741], [7.715, 8.304, 10.428], [8.372, 1.765, 9.313], [1.603, 8.65, 9.679], [4.359, 3.861, 5.015], [1.284, 0.468, 5.299], [10.162, 6.571, 5.937], [5.162, 9.786, 6.49], [6.963, 4.051, 8.755], [3.266, 4.591, 2.501], [4.833, 1.906, 2.216], [3.206, 9.973, 1.021], [9.837, 6.985, 2.653], [9.088, 4.47, 10.453], [6.667, 0.069, 0.318], [8.718, 2.974, 5.773], [6.323, 8.386, 4.491], [2.204, 0.635, 2.861], [8.949, 4.25, 3.453], [9.487, 4.256, 7.946], [4.823, 7.084, 6.021], [8.614, 1.657, 1.704]], "Si": [[6.197, 4.083, 7.319], [6.234, 5.736, 2.283], [2.607, 4.905, 9.407], [5.792, 1.556, 3.47], [3.876, 2.388, 5.409], [0.005, 3.991, 0.044], [1.453, 9.519, 5.586], [9.94, 1.504, 9.126], [8.388, 4.69, 9.024], [8.821, 7.55, 9.503], [9.98, 3.212, 6.816], [1.399, 1.438, 4.025]]}}, "run_times": ["melt and quench on the learned potential PET-MAD-S 1.6, 6 runs (98 to 101 atoms): 2,888 to 3,543 s each on 4 vCPUs (Intel Xeon).", "r²SCAN+rVV10 relaxation in VASP, 6 runs (98 to 101 atoms): 196 to 472 s each on 16 vCPUs (AMD EPYC, Intel Xeon).", "r²SCAN response to a field in VASP, 4 runs (98 to 101 atoms): 432 to 685 s each on 16 vCPUs (AMD EPYC, Intel Xeon).", "r²SCAN+rVV10 force constants in VASP, 4 runs (98 to 101 atoms): 333 to 536 s each on 16 vCPUs (AMD EPYC, Intel Xeon).", "r²SCAN+rVV10 elastic constants in VASP, 5 runs (98 to 101 atoms): 475 to 720 s each on 16 vCPUs (AMD EPYC, Intel Xeon).", "HSE06 levels in VASP, 4 runs (98 to 101 atoms): 95 to 150 s each on 16 vCPUs (AMD EPYC, Intel Xeon).", "r²SCAN optical spectrum in VASP, 4 runs (98 to 101 atoms): 277 to 398 s each on 16 vCPUs (Intel Xeon).", "r²SCAN response to a field in VASP (again, by damped steps, as the Born charges had missed their sum rule) (101 atoms): 939 s on 16 vCPUs (Intel Xeon).", "r²SCAN+rVV10 elastic constants in VASP, with no result: 821 s on 16 vCPUs (AMD EPYC)."]}